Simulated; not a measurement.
{"material": "amorphous SiO₂/largely crystalline HfO₂ with an oxide layer of 50% Li and 50% Ta", "family": "dipole layers between amorphous silica and largely crystalline hafnia", "design": {"dopant": "Li", "codopant": "Ta", "share": 50}, "added_cations_1e14_per_cm2": {"Li": 3.63, "Ta": 3.63}, "method": "Learned potentials made this structure. NEP89 quenched the two films, and PET-MAD relaxed them, and then, with every mass set to 25 u, melted the middle of the stack at 5000 K, held it at 3200 K for 4.5 ps, cooled it to 1400 K in 9 ps and then to 100 K, and relaxed it. r²SCAN at 500 eV (PAW, Γ point, dipole correction) then relaxed it for up to 12 steps, towards 0.12 eV/Å. Atoms tagged 0 stayed where the potentials put them, and those tagged 2 moved as one body. The undoped stacks' and crystalline oxides' values were calculated beforehand in the DFT code, with the same PAW files. A threshold shift is the vacuum step of a blank, which is the same stack with a layer of HfO₂, less this stack's.", "check_against_measurements": "This method missed its check: for six elements, differences between mean shifts were 0.32 V off, where 0.25 was allowed and predicting no change gives 0.44. That supports a large change's direction, and not its size. The other quantities are unchecked. No measured shift was compared for Li.", "limits": "There is no silicon channel, gate metal or fixed charge, and the layer was put at the interface by hand. The potentials have no explicit long-range electrostatics. PET-MAD's energies favour large dipoles more than r²SCAN's do, so it probably exaggerates differences between layers. The slab's free faces can set its gap. The melt's height is fixed by an assumed volume for each oxide, which the added thickness mostly repeats.", "note": "This is one small glass. Its step scatters from glass to glass by 0.6 to 1.2 V, depending on the layer, so only the mean of many is a prediction. A state's shares are as the DFT code divides it among the atoms, and another division would give other shares.", "zero_of_the_shifts": "The blank only adds HfO₂ to HfO₂, which should shift nothing, yet its vacuum step lies 0.26 ± 0.05 V from that of the stack with no layer, for an unknown cause. So the zero of these shifts is unsure by about that much, and those from the blank were mostly more negative than the measured ones.", "threshold_shift_of_all_cells_V": {"mean": -0.584, "standard_error": 0.069, "cells": 128, "mean_from_the_stack_with_no_layer": -0.319}, "r2SCAN": {"vacuum_step_hafnia_less_silica_eV": -1.815, "slab_gap_eV": 3.262, "highest_filled_state_shares": {"O": 0.93, "Si": 0.05, "Hf": 0.0, "Ta": 0.0, "Li": 0.01}, "lowest_empty_state_shares": {"O": 0.35, "Si": 0.01, "Hf": 0.04, "Ta": 0.59, "Li": 0.0}, "threshold_shift_V": 0.155, "largest_force_left_eV_per_angstrom": 0.213, "dopants": {"Li": {"effective_coordination_number": 3.18, "oxygen_bond_angstrom": 1.955, "share_of_its_oxygens_on_Si": 0.15, "share_of_its_oxygens_on_Hf": 0.69}, "Ta": {"effective_coordination_number": 4.82, "oxygen_bond_angstrom": 1.917, "share_of_its_oxygens_on_Si": 0.44, "share_of_its_oxygens_on_Hf": 0.31}}, "Si_O_Si_bridges": 42, "oxygens_on_one_Si": 12, "O_O_bonds": 0}, "structure_from_the_learned_potentials": {"cell_angstrom": [10.5, 10.5, 29.0], "elements": "O O O O O O Si O O O O Si O Si O O O O O O Si Si O O O Si O O Si Si O O Si O O O Si Si O O O Si O Si O Si O O O O O Si Si Si O O Si Si O Si O Si O Si O O O Si O O O Si O Hf Hf O O Hf O Hf Hf O O Hf O O Hf O O O O O Hf Hf Hf O O O O O O Hf O Hf O O O Hf O Hf O Hf Hf Hf O O Hf O O O O O O Hf O O O O O O O O Hf O O O Hf Hf O O Hf Hf O O Ta O O O O O Li O O O O Ta Li Li O Ta Li O Ta O", "tags": "01110010100100101010101110010100001011001011010001100111001001001101110112221122112222222111111122212222122211122111112121111222112112212122211111111111111111111111", "positions_angstrom": [[5.513, 0.102, 5.79], [9.689, 0.714, 10.154], [7.785, 6.18, 12.551], [6.181, 7.058, 10.665], [1.048, 9.253, 6.553], [4.401, 6.578, 8.678], [4.33, 3.442, 9.908], [0.268, 1.223, 5.749], [4.685, 2.092, 10.702], [9.171, 1.807, 7.735], [7.974, 6.078, 5.621], [2.437, 4.985, 16.898], [6.774, 4.021, 6.599], [9.333, 6.546, 8.362], [1.515, 7.651, 11.037], [2.059, 8.61, 8.867], [9.728, 8.878, 11.382], [5.366, 3.629, 8.68], [9.592, 6.685, 9.961], [2.837, 3.448, 9.24], [5.11, 7.675, 9.628], [8.251, 4.642, 6.399], [4.259, 4.593, 11.063], [6.592, 2.281, 12.438], [9.283, 5.82, 16.142], [6.03, 10.327, 8.804], [4.247, 4.987, 6.636], [6.55, 0.41, 10.203], [10.263, 1.562, 8.887], [2.464, 8.803, 10.427], [8.074, 7.434, 7.808], [4.642, 2.486, 6.382], [9.298, 1.867, 6.115], [9.106, 3.44, 5.677], [0.25, 0.526, 12.584], [2.879, 0.58, 6.289], [5.839, 1.217, 11.424], [1.029, 5.176, 12.616], [4.71, 0.629, 8.263], [7.489, 8.835, 5.694], [1.096, 5.269, 17.808], [4.408, 0.924, 6.673], [10.496, 6.507, 12.472], [1.792, 0.898, 12.273], [7.22, 0.104, 7.75], [4.074, 4.858, 12.656], [5.75, 8.758, 8.567], [9.016, 5.047, 7.788], [2.831, 7.26, 6.733], [1.905, 2.249, 11.398], [2.318, 10.181, 11.284], [1.318, 0.357, 6.669], [1.547, 7.996, 7.46], [1.554, 3.339, 10.26], [2.576, 5.382, 13.071], [1.138, 4.662, 11.09], [7.268, 7.373, 6.374], [4.265, 6.544, 7.056], [8.16, 0.087, 12.461], [5.257, 3.793, 7.068], [1.049, 0.831, 8.206], [6.371, 6.851, 12.27], [5.643, 7.14, 6.414], [7.098, 10.354, 6.138], [2.496, 1.279, 13.737], [4.019, 8.406, 10.573], [0.276, 7.023, 7.742], [9.487, 0.003, 11.631], [6.376, 8.264, 13.079], [0.249, 3.002, 9.407], [8.124, 0.929, 5.477], [10.411, 7.469, 11.128], [10.248, 3.132, 17.076], [0.391, 1.769, 23.093], [0.392, 7.024, 23.091], [5.644, 2.922, 23.514], [7.194, 4.704, 17.562], [7.951, 0.383, 16.719], [9.145, 8.173, 23.516], [9.142, 9.609, 21.987], [0.262, 3.058, 18.951], [7.564, 4.389, 14.556], [2.136, 8.171, 23.517], [7.391, 7.025, 23.096], [7.391, 0.52, 21.506], [3.89, 0.519, 21.504], [2.141, 4.358, 21.994], [5.642, 8.173, 23.523], [9.142, 5.731, 23.464], [9.38, 4.489, 19.742], [4.498, 2.005, 18.746], [2.304, 6.937, 19.713], [7.312, 8.71, 19.114], [0.192, 10.315, 19.068], [9.613, 7.786, 16.564], [9.04, 9.507, 19.9], [7.395, 3.246, 21.699], [3.891, 5.771, 21.509], [0.394, 5.762, 21.511], [5.142, 0.032, 12.275], [0.393, 3.236, 21.702], [3.891, 7.022, 23.095], [5.638, 0.482, 23.461], [2.14, 9.607, 21.986], [6.91, 10.492, 18.328], [0.391, 8.486, 21.693], [2.144, 5.729, 23.465], [5.643, 4.362, 21.99], [7.932, 8.54, 17.169], [3.371, 0.401, 18.554], [7.8, 1.976, 15.179], [5.641, 9.61, 21.992], [9.145, 4.36, 21.993], [7.429, 5.469, 19.31], [5.721, 4.338, 19.926], [8.747, 6.964, 19.158], [3.913, 3.721, 19.428], [5.329, 9.37, 19.889], [2.139, 2.918, 23.522], [7.048, 9.934, 15.086], [3.892, 3.245, 21.705], [0.085, 4.519, 13.746], [1.989, 3.948, 19.917], [4.093, 7.748, 19.648], [5.956, 7.002, 19.192], [9.14, 0.479, 23.46], [3.892, 8.493, 21.706], [0.391, 0.512, 21.508], [2.493, 3.656, 15.934], [9.898, 10.416, 17.098], [7.39, 5.772, 21.512], [9.681, 1.53, 19.425], [9.069, 5.905, 14.044], [9.142, 2.921, 23.519], [5.64, 5.731, 23.464], [5.152, 1.137, 14.512], [7.392, 1.776, 23.089], [0.433, 6.444, 19.349], [7.39, 8.493, 21.705], [2.14, 0.477, 23.458], [3.89, 1.772, 23.09], [8.485, 3.697, 16.446], [2.208, 9.716, 19.793], [0.369, 8.116, 18.212], [5.598, 9.778, 13.95], [4.417, 3.553, 13.57], [3.662, 8.77, 17.77], [1.643, 1.391, 18.597], [4.117, 8.867, 14.778], [9.316, 7.847, 14.586], [7.76, 1.351, 19.576], [2.704, 6.386, 16.038], [3.18, 0.848, 16.473], [5.14, 6.034, 12.965], [5.216, 3.082, 15.858], [6.407, 2.871, 14.256], [0.879, 0.29, 15.881], [8.3, 9.099, 13.591], [3.73, 4.89, 17.872], [2.936, 8.234, 16.093], [6.015, 2.95, 17.604], [1.301, 8.887, 15.76], [3.57, 2.186, 15.174], [7.731, 2.208, 17.604]]}, "structure_after_r2SCAN": {"cell_angstrom": [10.5, 10.5, 29.0], "elements": "O O O O O O Si O O O O Si O Si O O O O O O Si Si O O O Si O O Si Si O O Si O O O Si Si O O O Si O Si O Si O O O O O Si Si Si O O Si Si O Si O Si O Si O O O Si O O O Si O Hf Hf O O Hf O Hf Hf O O Hf O O Hf O O O O O Hf Hf Hf O O O O O O Hf O Hf O O O Hf O Hf O Hf Hf Hf O O Hf O O O O O O Hf O O O O O O O O Hf O O O Hf Hf O O Hf Hf O O Ta O O O O O Li O O O O Ta Li Li O Ta Li O Ta O", "tags": "01110010100100101010101110010100001011001011010001100111001001001101110112221122112222222111111122212222122211122111112121111222112112212122211111111111111111111111", "positions_angstrom": [[5.513, 0.102, 5.79], [9.702, 0.693, 10.156], [7.757, 5.981, 12.417], [6.221, 7.006, 10.569], [1.048, 9.253, 6.553], [4.401, 6.578, 8.678], [4.326, 3.423, 9.893], [0.268, 1.223, 5.749], [4.607, 2.043, 10.671], [9.171, 1.807, 7.735], [7.974, 6.078, 5.621], [2.222, 4.751, 16.684], [6.774, 4.021, 6.599], [9.333, 6.546, 8.362], [1.503, 7.654, 11.055], [2.059, 8.61, 8.867], [9.685, 8.832, 11.414], [5.366, 3.629, 8.68], [9.588, 6.675, 9.958], [2.837, 3.448, 9.24], [5.116, 7.668, 9.612], [8.251, 4.642, 6.399], [4.298, 4.589, 11.021], [6.533, 2.166, 12.374], [9.144, 5.436, 16.007], [6.03, 10.327, 8.804], [4.247, 4.987, 6.636], [6.569, 0.419, 10.183], [10.263, 1.562, 8.887], [2.468, 8.773, 10.417], [8.074, 7.434, 7.808], [4.642, 2.486, 6.382], [9.298, 1.867, 6.115], [9.106, 3.44, 5.677], [0.245, 0.457, 12.582], [2.879, 0.58, 6.289], [5.749, 1.144, 11.372], [1.041, 5.139, 12.551], [4.71, 0.629, 8.263], [7.489, 8.835, 5.694], [0.843, 4.827, 17.545], [4.408, 0.924, 6.673], [10.49, 6.458, 12.462], [1.768, 0.86, 12.21], [7.22, 0.104, 7.75], [4.096, 4.895, 12.598], [5.75, 8.758, 8.567], [9.016, 5.047, 7.788], [2.831, 7.26, 6.733], [1.835, 2.242, 11.384], [2.308, 10.179, 11.208], [1.318, 0.357, 6.669], [1.547, 7.996, 7.46], [1.544, 3.336, 10.231], [2.583, 5.374, 13.002], [1.167, 4.694, 11.01], [7.268, 7.373, 6.374], [4.265, 6.544, 7.056], [8.164, 0.047, 12.492], [5.257, 3.793, 7.068], [1.049, 0.831, 8.206], [6.41, 6.785, 12.164], [5.643, 7.14, 6.414], [7.098, 10.354, 6.138], [2.492, 1.142, 13.662], [4.015, 8.352, 10.58], [0.276, 7.023, 7.742], [9.468, -0.027, 11.629], [6.546, 8.221, 12.917], [0.231, 3.008, 9.39], [8.124, 0.929, 5.477], [10.403, 7.442, 11.136], [10.049, 2.55, 16.781], [0.11, 1.142, 22.776], [0.111, 6.397, 22.775], [5.363, 2.295, 23.198], [6.902, 4.474, 17.248], [7.797, 0.296, 16.623], [8.864, 7.547, 23.199], [8.862, 8.982, 21.671], [0.014, 2.445, 18.662], [7.478, 4.196, 14.405], [1.856, 7.544, 23.201], [7.11, 6.398, 22.78], [7.11, -0.107, 21.19], [3.61, -0.107, 21.188], [1.861, 3.731, 21.678], [5.361, 7.546, 23.207], [8.861, 5.104, 23.148], [9.129, 3.933, 19.411], [4.134, 1.679, 18.569], [1.968, 6.406, 19.578], [6.945, 8.331, 18.866], [-0.005, 9.691, 18.791], [9.115, 7.411, 16.56], [8.778, 8.943, 19.6], [7.114, 2.619, 21.383], [3.611, 5.144, 21.193], [0.114, 5.136, 21.195], [5.084, -0.1, 12.153], [0.112, 2.61, 21.386], [3.61, 6.395, 22.779], [5.358, -0.145, 23.145], [1.86, 8.98, 21.67], [6.719, 10.156, 18.114], [0.111, 7.86, 21.376], [1.864, 5.102, 23.149], [5.362, 3.735, 21.674], [7.29, 7.824, 17.013], [3.254, -0.087, 18.469], [7.653, 1.829, 15.121], [5.36, 8.983, 21.676], [8.864, 3.733, 21.677], [7.124, 5.089, 19.034], [5.514, 3.793, 19.608], [8.553, 6.475, 18.853], [3.628, 3.444, 19.121], [4.94, 8.962, 19.527], [1.859, 2.292, 23.206], [6.922, 9.77, 15.078], [3.611, 2.618, 21.389], [0.106, 4.376, 13.611], [1.701, 3.409, 19.605], [3.698, 7.252, 19.26], [5.652, 6.562, 19.106], [8.86, -0.148, 23.143], [3.612, 7.866, 21.39], [0.11, -0.114, 21.192], [2.402, 3.313, 15.92], [9.558, 9.756, 16.813], [7.11, 5.145, 21.195], [9.413, 0.909, 19.059], [9.007, 5.65, 13.928], [8.861, 2.294, 23.203], [5.359, 5.104, 23.148], [5.092, 0.98, 14.355], [7.111, 1.149, 22.772], [0.133, 5.898, 19.096], [7.11, 7.866, 21.389], [1.859, -0.15, 23.142], [3.61, 1.145, 22.774], [8.339, 3.456, 16.301], [2.021, 9.07, 19.53], [0.146, 7.65, 17.959], [5.581, 9.606, 13.814], [4.501, 3.624, 13.511], [3.426, 8.321, 17.456], [1.409, 0.762, 18.403], [4.152, 8.57, 14.512], [9.105, 7.558, 14.575], [7.49, 0.987, 19.395], [2.368, 6.089, 15.735], [3.239, 0.446, 16.404], [5.102, 6.128, 12.879], [5.066, 2.821, 15.82], [6.232, 2.757, 14.153], [0.311, -0.175, 15.366], [8.322, 8.898, 13.427], [3.481, 4.873, 17.74], [2.827, 7.923, 15.708], [5.852, 2.768, 17.539], [1.361, 8.813, 15.359], [3.493, 1.832, 15.213], [7.523, 2.04, 17.59]]}, "run_times": ["melt and quench of 2 cells with the learned potential PET-MAD, 64 runs (164 atoms): 1,994 to 6,087 s each on 4 vCPUs (AMD EPYC, Intel Xeon).", "r²SCAN relaxation, 128 runs (164 atoms): 133 to 857 s each on 16 vCPUs (AMD EPYC, Intel Xeon).", "HSE06 single point, 4 runs (164 atoms): 592 to 781 s each on 16 vCPUs (AMD EPYC, Intel Xeon)."]}